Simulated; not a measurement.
{"formula": "Sc3SiC3", "space_group": "Cmcm", "property": "Bader charges", "method": {"name": "r²SCAN, with Bader's analysis of the density", "program": "our DFT code", "known_error": "In our tests on over 100 crystals, our DFT code's and VASP's mean charges of an element differed by 0.01 e in the median, and by about 0.3 e at most, in perchlorates, where our DFT code's match a calculation with all the electrons."}, "notes": ["A Bader charge is not an oxidation state: in a salt it's usually smaller, and in an alloy it also counts how the atoms share the space.", "Our own script averages the atoms' charges, and gives any maximum of the density on a bond between two like atoms of a non-metal or metalloid to those atoms.", "Electrons between the atoms, as in an electride, count as an atom's unless the density has a maximum there."], "values": {"mean_charges_e": {"Sc": 1.71, "Si": 1.92, "C": -2.35}, "mean_basin_volumes_Å3": {"Sc": 10.1, "Si": 10.9, "C": 17.2}}, "structure": {"cell": {"a": 8.156, "b": 9.812, "c": 4.639}, "sites": [["Sc", "4c", 0, 0.1062, 0.25], ["Sc", "8g", 0.2267, 0.3796, 0.25], ["Si", "4c", 0, 0.6918, 0.25], ["C", "4c", 0, 0.8836, 0.25], ["C", "8g", 0.2115, 0.6233, 0.25]], "relaxed_in": "r²SCAN", "starting_structure": "a calculated one from the Alexandria database"}, "ground_state": {"method": "r²SCAN", "program": "our DFT code", "energy_above_hull_meV_per_atom": 11, "magnetic_order": "none"}, "run_times": {"this_property": ["Our DFT code, r²SCAN single point with Bader charges (14 atoms, 512 k-points): 11 s on 16 vCPUs (Intel Xeon)."]}}